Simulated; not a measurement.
{"formula": "La2YRu", "space_group": "Cmcm", "property": "plasma frequency and Fermi velocity", "method": {"name": "r²SCAN", "program": "The DFT code and BoltzTraP2 26.3.1", "known_error": "In our tests on 28 metals, its plasma frequencies missed the measured ones by 13% in the median and were mostly too high, most of all in the magnets Fe and FeSn, at 1.7 and 2.6 times the measured."}, "notes": ["BoltzTraP2 interpolated the bands from 404 irreducible k-points. The sums over the Fermi surface are at 300 K, without spin–orbit coupling. The plasma frequency is Drude's, unscreened. All electrons are taken to have one mean free path λ, which isn't calculated. Correlations that make electrons heavier are left out."], "structure": {"cell": {"a": 4.081, "b": 12.197, "c": 9.513}, "sites": [["La", "8f", 0, 0.1405, 0.0725], ["Y", "4c", 0, 0.4153, 0.25], ["Ru", "4c", 0, 0.7563, 0.25]], "relaxed_in": "r²SCAN", "starting_structure": "a calculated one from the Alexandria database"}, "values": {"plasma_frequency_eV": 2.83, "rms_fermi_velocity_1e5_m_per_s": 3.65, "resistivity_times_mean_free_path_1e-16_ohm_m2": 23.8, "lowest_plasma_frequency_eV": 1.88, "highest_plasma_frequency_eV": 3.62, "resistivity_times_mean_free_path_along_best_axis_1e-16_ohm_m2": 15.5, "resistivity_times_mean_free_path_along_worst_axis_1e-16_ohm_m2": 49.0}, "ground_state": {"method": "r²SCAN", "program": "dft", "energy_above_hull_meV_per_atom": 89, "magnetic_order": "none"}, "notes_on_the_results": {"notes": ["The plasma frequency is 3.62 eV along a, 2.71 along c and 1.88 along b, with a root mean square of 2.83. On their own k-mesh, these sums have 0.68 states per eV and atom at the Fermi level.", "The resistivity times λ is 15.5 × 10⁻¹⁶ Ω m² along a, 24.3 along c and 49.0 along b, with a harmonic mean of 23.8."]}, "run_times": {"this_property": ["r²SCAN single point with band energies (8 atoms, 192 k-points, bands at 68 k-points): 15 s on 4 vCPUs (AMD EPYC).", "r²SCAN single point with band energies, 4 runs (8 atoms, 192 k-points): from 20 s (bands at 404 k-points) to 51 s (bands at 320 k-points) on 16 vCPUs (Intel Xeon), summing to 2.4 min.", "BoltzTraP2, band interpolation and Boltzmann transport, 3 runs (8 atoms, 8 bands): from 2 s (68 irreducible k-points) to 2 s (404 irreducible k-points) on 4 vCPUs (AMD EPYC), summing to 6 s.", "Together these used 40 vCPU-minutes."]}}